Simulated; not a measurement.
{"formula": "NdRhGe", "space_group": "Pnma", "property": "Bader charges", "method": {"name": "r²SCAN, with Bader's analysis of the density", "program": "our DFT code", "known_error": "In our tests on ten compounds of lanthanides with 4f in the core, our DFT code's charge on the lanthanide was 0.03 to 0.08 e higher than VASP's, and no other element's differed by more."}, "notes": ["A Bader charge is not an oxidation state: in a salt it's usually smaller, and in an alloy it also counts how the atoms share the space.", "Our own script averages the atoms' charges, and gives any maximum of the density on a bond between two like atoms of a non-metal or metalloid to those atoms.", "Electrons between the atoms, as in an electride, count as an atom's unless the density has a maximum there.", "The remaining notes are on the crystal's structure and ground state.", "Nd is calculated as trivalent, with its 4f electrons held in the core, so their moment and levels are left out. Its PAW file is pslibrary's, regenerated with an added f projector that was set by agreement with VASP."], "caution": "The crystal's structure or ground state is in some doubt; see the notes after the results.", "structure": {"cell": {"a": 7.293, "b": 4.472, "c": 7.312}, "sites": [["Nd", "4c", 0.0155, 0.25, 0.1846], ["Rh", "4c", 0.3548, 0.25, 0.9294], ["Ge", "4c", 0.1987, 0.25, 0.6063]], "relaxed_in": "r²SCAN", "starting_structure": "a calculated one from the Materials Project"}, "values": {"mean_charges_e": {"Nd": 1.44, "Rh": -0.96, "Ge": -0.48}, "mean_basin_volumes_Å3": {"Nd": 19.4, "Rh": 21.0, "Ge": 19.3}}, "ground_state": {"method": "r²SCAN", "program": "our DFT code", "energy_above_hull_meV_per_atom": 7, "magnetic_order_without_4f_moments": "none"}, "notes_on_the_results": {"notes": ["The remaining notes are on the crystal's structure and ground state.", "Learned potentials relaxed some other structures of this formula and put them higher, and DFT didn't calculate them, so one may still be lower."]}, "run_times": {"this_property": ["Our DFT code, r²SCAN single point with Bader charges (12 atoms, 350 k-points): 64 s on 4 vCPUs (AMD EPYC)."]}}